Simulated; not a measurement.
{"formula": "NiCoTeO6", "space_group": "P4_2nm", "property": "electric field gradients and quadrupole couplings", "method": {"name": "r²SCAN+U (U = 2.4 eV on Ni and 2.3 eV on Co)", "program": "our DFT code", "known_error": "In our tests on 74 crystals, none a known magnet or with a U, 83 quadrupole couplings lay typically 10% from the measured ones, but small ones can be far off, and in four salts with nearly degenerate d orbitals Fe's Mössbauer splittings were mostly 1.6 to 3 times too large."}, "notes": ["The gradients are for atoms at rest. Vzz is the tensor's principal value of largest size. A coupling is the size of eQVzz/h, for the isotope's tabulated quadrupole moment Q (Stone, IAEA, INDC(NDS)-0833, 2021). A site's number counts its element's sites in the structure's order.", "Spin–orbit coupling is left out, which can move the gradients at and beside Te. In our tests it moved some heavy elements' by next to nothing, and Bi's in Bi₂Se₃ by over half.", "The gradient at Ni is less sure than the known error says. In our repeats of gradients over 0.3 × 10²¹ V/m² that passed our other checks, our DFT code's and VASP's sizes differed by over a quarter at 17 of 48 sites of Ni and 12 of 44 of Ir, against 4% of all others.", "The gradients are those of the magnetic state, whose order, uneven filling of the orbitals or slight distortion can give a site a gradient or an asymmetry that the structure's symmetry forbids. Where it makes a site's atoms differ, the largest is given. An NQR line leaves out the hyperfine field of that order, which would split it.", "The remaining notes are on the crystal's structure and ground state.", "In our tests on oxides, the gap in r²SCAN with a U missed measured ones by 0.5 eV on average, and was about as often too wide as too narrow.", "r²SCAN+U can choose the wrong magnetic order, or give one to a crystal that really has none."], "caution": "Some of these results are doubtful; see the notes after them.", "structure": {"cell": {"a": 4.483, "c": 8.998}, "sites": [["Ni", "2a", 0, 0, 0], ["Co", "2a", 0, 0, 0.3334], ["Te", "2a", 0, 0, 0.6674], ["O", "4c", 0.189, 0.189, 0.4979], ["O", "4c", 0.1956, 0.1956, 0.1712], ["O", "4c", 0.202, 0.202, 0.8305]], "relaxed_in": "r²SCAN+U (U = 2.4 eV on Ni and 2.3 eV on Co)", "starting_structure": "a calculated one from the Alexandria database"}, "values": {"sites": {"Ni": {"Vzz_1e21_V_per_m2": 0.48, "asymmetry": 0.49, "isotope": "61Ni", "quadrupole_coupling_size_MHz": 1.86, "highest_NQR_line_MHz": 0.969}, "Co": {"Vzz_1e21_V_per_m2": -13.0, "asymmetry": 0.25, "Vzz_axis": "along c", "isotope": "59Co", "quadrupole_coupling_size_MHz": 132, "highest_NQR_line_MHz": 28.1}, "Te": {"Vzz_1e21_V_per_m2": 2.51, "asymmetry": 0.02}, "O1": {"Vzz_1e21_V_per_m2": -14.6, "asymmetry": 0.34, "isotope": "17O", "quadrupole_coupling_size_MHz": 9.05, "highest_NQR_line_MHz": 2.66}, "O2": {"Vzz_1e21_V_per_m2": -13.3, "asymmetry": 0.83, "isotope": "17O", "quadrupole_coupling_size_MHz": 8.22, "highest_NQR_line_MHz": 2.24}, "O3": {"Vzz_1e21_V_per_m2": -13.9, "asymmetry": 0.76, "isotope": "17O", "quadrupole_coupling_size_MHz": 8.62, "highest_NQR_line_MHz": 2.37}}}, "ground_state": {"method": "r²SCAN+U", "program": "our DFT code", "energy_above_hull_meV_per_atom": 48, "magnetic_order": "ferromagnetic"}, "notes_on_the_results": {"notes": ["By Löwdin's projections, Co's d orbitals hold 7.04 electrons, and dxy + dx²−y² − (dxz + dyz)/2 − dz² is −0.39, with z along the axis of Vzz. These counts move charge from anions to cations, so they compare only between sites with like neighbours, and to about 0.03 electron. A positive imbalance makes Vzz more positive, but uneven p orbitals, which aren't counted, often outweigh it.", "Where the asymmetry is near 1, Vzz's sign and axis say little.", "The remaining notes are on the crystal's structure and ground state.", "The electrons with a U may settle in several states, and this is the lowest that a search found in this cell."]}, "run_times": {"this_property": ["Our DFT code, r²SCAN+U single point with electric field gradients, 2 runs (18 atoms, spin-polarised): 55 s (486 k-points) and 71 s (980 k-points) on 16 vCPUs (AMD EPYC).", "Our DFT code, r²SCAN+U single point (18 atoms, 512 k-points, spin-polarised): 56 s on 16 vCPUs (AMD EPYC).", "Together these used 49 vCPU-minutes."]}}